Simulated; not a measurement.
{"formula": "MoMnP", "space_group": "P-62m", "property": "orbital make-up of the electronic states", "method": {"name": "r²SCAN, with Löwdin's projections of the states", "program": "our DFT code", "known_error": "In our tests on 61 crystals, our DFT code and VASP agreed within 0.05 eV on a centre and 1 point on a share nine times in ten, but another choice of orbitals often changes a share by 10 to 60% of itself, and typically moves a centre by 0.1 eV, or by 0.3 for an early metal's d and 0.7 for a metal's p."}, "notes": ["Our DFT code projects the states on free atoms' orbitals, made orthogonal by Löwdin's method, and our own script averages over energy, so counts and shares are approximate.", "A shell's centre is the mean energy of the middle 80% of its filled states, over all its element's atoms, and its marks are the means around their 10% and 90% points. Its count includes its share of the bonds, so a formally empty shell has one too.", "Energies are from the Fermi level, and states are counted down to −12 eV, or −17 for Mo 4d and P 3p. A shell may have gaps between its marks, so its centre is a mean and needn't be a level. Weight in a distant band can pull a mark far out, and the centre too.", "Densities of states are of both spins, and are converged to about 5%, except beside narrow peaks and in dips. Those at the Fermi level are averaged over about 0.1 eV, so beside a steep edge they take in its tail.", "The rest of the states lies in shells that aren't named, such as most elements' outer s, or in no orbital, as between the atoms. Most metals' empty p shells aren't projected on, so their neighbours' counts and shares take in part of that weight.", "The remaining notes are on the crystal's structure and ground state.", "r²SCAN can give a metal moments that are too large, or that the real one lacks, and can choose the wrong order."], "caution": "The crystal's structure or ground state is in some doubt; see the notes after the results.", "structure": {"cell": {"a": 6.039, "c": 3.64}, "sites": [["Mo", "3f", 0.4093, 0, 0], ["Mn", "3g", 0.7515, 0, 0.5], ["P", "1a", 0, 0, 0], ["P", "2d", "1/3", "2/3", 0.5]], "relaxed_in": "r²SCAN", "starting_structure": "a calculated one from the Alexandria database"}, "values": {"filled_shells": {"Mo 4d": {"electrons_per_atom": 5.5, "centre_eV": -3.1, "lower_mark_eV": -7.1, "upper_mark_eV": -0.6}, "Mn 3d": {"electrons_per_atom": 5.8, "centre_eV": -2.6, "lower_mark_eV": -5.4, "upper_mark_eV": -0.7}, "P 3p": {"electrons_per_atom": 3.6, "centre_eV": -5.69, "lower_mark_eV": -7.4, "upper_mark_eV": -3.1}}, "states_at_the_fermi_level_per_eV_per_atom": 0.45, "mean_states_per_eV_per_atom_in_ranges_from_the_fermi_level": {"−1.5 to 0 eV": 0.72, "−0.3 to 0 eV": 0.49, "0 to 0.3 eV": 0.58, "0 to 1.5 eV": 0.78}, "shares_at_the_fermi_level_percent": {"Mo 4d": 49, "Mn 3d": 40, "P 3p": 4, "the rest": 6}, "states_at_the_fermi_level_per_eV_per_atom_of_its_element": {"Mo 4d": 0.66, "Mn 3d": 0.54, "P 3p": 0.058}}, "ground_state": {"method": "r²SCAN", "program": "our DFT code", "energy_above_hull_meV_per_atom": 21, "magnetic_order": "antiferromagnetic"}, "notes_on_the_results": {"notes": ["Within 1.5 eV of the Fermi level the density of states, per eV and atom and averaged over about 0.1 eV, is highest (0.97) at +1.25 eV. Within 1.5 eV of the Fermi level it is lowest (0.44) at −0.05 eV.", "The remaining notes are on the crystal's structure and ground state.", "Another structure of this formula, one built by analogy with a form of MoFeP, in space group Pnma, lies 12 meV per atom below the crystal.", "A non-collinear magnetic order, of which none was calculated, is likely to be lower.", "In its magnetic order, a distortion strains the crystal by up to 0.4% and shifts atoms by up to 0.02 Å, which is averaged out in the structure that is given."]}, "run_times": {"this_property": ["Our DFT code, r²SCAN single point with density of states (18 atoms, 240 k-points, 1,386-point k-mesh for the density of states, spin-polarised): 3.8 min on 16 vCPUs (AMD EPYC)."]}}